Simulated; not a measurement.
{"fragment": "Mo(N(CH3)2)3", "formula": "MoC6H18N3", "face": "Mo₅Si₃(110)", "about": "Part of a network of reactions for the thermal atomic layer deposition of Mo5Si3 on itself. The slab was cut from the crystal at rev-vdW-DF2's lattice (a = 9.661, c = 4.905 Å), and is 6.8 Å thick, with its lowest 39% of atoms held and Si outermost. In rev-vdW-DF2 it had the lowest surface energy of 18 endings of 3 low-index faces that aren't polar, each in its smallest cell, at chemical potentials midway between those of the film's equilibria with its two neighbouring solids. In rev-vdW-DF2's tests of this slab with Cl, CO and an adatom, a finer k-mesh than the energies' moved an energy of adsorption by up to 0.01 eV (0.7%), a wider cell (where the site was the same) by 0.010 eV (0.5%), and more held layers by 0.11 eV (5.8%), where the percentages are of those energies' mean size.", "method": "Plane-wave PAW DFT. rev-vdW-DF2 made the structures and vibrations, from starts that learned potentials proposed, and r²SCAN+rVV10, optB88-vdW and RPBE are single points on those structures. optB88-vdW is close kin to rev-vdW-DF2, so their agreement shows little, and RPBE has no dispersion, so it binds large fragments too weakly. A star marks what is adsorbed. Each fragment is alone in its cell on a clean face, where a film that grows is crowded and rough. Energies are electronic, with no zero-point energy unless they say so. The slab is Mo50Si40, with its lowest 35 atoms held, in a cell of 1.68 nm² by 25 Å, with a dipole correction. Its k-mesh is 2×2 shifted for structures and 3×3 shifted for energies, which are extrapolated from a Gaussian smearing of 0.2 eV. Each energy had a search for lower electronic states. rev-vdW-DF2's also tested for a magnet, and the other methods have spin only where it found one. Free molecules and solids were relaxed in rev-vdW-DF2 too, in cells and meshes of their own, and each method has one cutoff for them and the slab. Atoms count as bonded within 1.22 times the sum of their covalent radii plus 0.1 Å, and hollows of different stacking aren't told apart. Wavenumbers are with the slab held still, so by the reduced mass the stretch of a bond to one of its atoms is too low, by up to about half where that atom is much the lighter.", "search": "The learned potential PET-MAD relaxed 112 starts, which were made by docking it at random sites. It then tried 96 changes to the lowest. Another learned potential relaxed 144 more starts. DFT relaxed 3 of the proposed structures.", "known_errors": ["Against 9 binding energies of H, O and small molecules on Ru, Rh and Ir, derived from measurements, the mean absolute error was 0.33 eV (29% of the mean size) in rev-vdW-DF2, 0.49 (43%) in r²SCAN+rVV10, 0.33 (29%) in optB88-vdW and 0.29 (25%) in RPBE. In rev-vdW-DF2, all of them were too strong. RPBE's error is mostly that of NH₃ and two alkanes, which it binds too weakly or not at all. In rev-vdW-DF2, 7 differences between them of over 0.2 eV (0.61 on average) were 25% off, and 100% had the right sign. So rev-vdW-DF2 missed our pass mark (0.2 eV and 25%, with differences under 50% off and 85% right in sign). Trends between faces are barely tested. No measured case had a halogen, a precursor or a large ligand, or was on Mo or a compound.", "In all 26 whole reactions that were checked against tabulated enthalpies (of metal halides, carbonyls and RuO₄), all four methods put the way from the gaseous precursor to the film too far uphill, by a mean 1.6 to 1.9 eV a molecule (47% to 57% of the mean size). Their spread doesn't show this error, and how it's shared among the steps is unknown.", "A random 75 early fragments were searched again, about three times as hard and from another seed. In rev-vdW-DF2 that found a state over 0.1 eV lower (3% of a mean formation energy) in 6 of them, by at most 0.8 eV. The larger ones among them had had about 50 to 65 starts on PET-MAD, where later ones have 112."], "first_starts_that_became_something_else_on_PET-MAD": {"Mo(N(CH3)2)2* + N(CH3)2*": 9}, "formation_energy_eV": {"reaction": "Mo(solid) + 6 CH4(g) + 3 NH3(g) → Mo(N(CH3)2)3* + 7.5 H2(g)", "rev-vdW-DF2": 4.53, "r²SCAN+rVV10": 5.15, "optB88-vdW": 4.36, "RPBE": 8.29, "range": "3.93 eV, 70% of their mean size (0.79 eV without RPBE)", "signs": "agree"}, "in_rev-vdW-DF2": {"bonded": "Mo to 3 Mo and 3 Si; C to 1 Mo; H to 1 Mo (×2); N to 1 Mo (×2)", "bonds_to_the_slab_Å": {"Mo1–Si(s)": [2.52, 2.53, 2.58], "Mo1–Mo(s)": [3.03, 3.04, 3.15], "C2–Mo(s)": [2.66], "H4–Mo(s)": [2.1], "N6–Mo(s)": [2.2], "H13–Mo(s)": [2.11], "N15–Mo(s)": [2.2]}, "own_bonds_Å": {"Mo1–N6": 2.24, "C2–N6": 1.45, "N6–C7": 1.48, "Mo1–N15": 2.23, "C11–N15": 1.45, "N15–C16": 1.48, "Mo1–N24": 2.01, "C20–N24": 1.45, "N24–C25": 1.45}, "bader_charge_e": -0.25, "bader_charges_e": {"Mo1": 1.06, "C2": 0.24, "N6": -1.07, "C7": 0.3, "C11": 0.25, "N15": -1.07, "C16": 0.3, "C20": 0.34, "N24": -1.02, "C25": 0.34}, "work_function_eV": {"clean": 4.94, "with_it": 3.89}, "d_band_centre_of_the_bonded_atoms_when_clean_eV": -0.34, "largest_move_of_a_slab_atom_Å": 0.23, "wavenumbers_cm-1": "61 63 78 115 120 133 138 170 172 184 199 216 226 239 250 269 275 290 295 306 325 327 332 338 361 441 450 504 506 511 906 907 929 990 991 1021 1034 1056 1057 1080 1083 1089 1109 1110 1134 1160 1162 1210 1313 1318 1376 1378 1380 1390 1392 1399 1414 1420 1422 1429 1430 1434 1437 1453 1493 1499 2648 2664 2836 2851 2854 2857 2876 2879 2882 2886 2896 2899 2952 2955 2995 3030 3030 3033", "poses_and_their_eV_above_it_on_the_structures_mesh": [["Mo to 3 Mo and 3 Si; C to 1 Mo; H to 1 Mo (×2); N to 1 Mo (×2)", 0.0], ["Mo to 3 Mo and 3 Si; N to 1 Mo; H to 1 Mo; N to 1 Si", 0.05], ["Mo to 3 Mo and 3 Si; H to 1 Mo; N to 1 Mo; N to 1 Si", 0.05]], "structure_Å": "Mo1 0.00 0.00 1.03; C2 -0.87 -2.98 1.55; H3 -0.43 -3.11 2.56; H4 0.02 -3.14 0.89; H5 -1.63 -3.79 1.43; N6 -1.46 -1.67 1.32; C7 -2.50 -1.51 2.36; H8 -2.08 -1.73 3.36; H9 -2.90 -0.49 2.36; H10 -3.33 -2.22 2.18; C11 2.95 -0.82 1.58; H12 4.04 -0.61 1.52; H13 2.66 -1.66 0.90; H14 2.77 -1.26 2.58; N15 2.18 0.38 1.31; C16 2.57 1.34 2.36; H17 2.48 0.87 3.35; H18 1.94 2.24 2.34; H19 3.63 1.64 2.22; C20 -0.74 1.59 3.58; H21 -1.61 1.37 4.24; H22 -1.07 2.30 2.81; H23 0.02 2.09 4.22; N24 -0.21 0.37 2.99; C25 0.21 -0.55 4.03; H26 0.60 -1.48 3.60; H27 1.01 -0.10 4.66; H28 -0.62 -0.80 4.72; Mo(s) -0.41 0.75 -2.00; Si(s) 0.78 -1.39 -1.00; Mo(s) 2.23 0.96 -0.81; Mo(s) -1.98 -1.39 -0.80; Si(s) 0.08 2.33 0.06; Si(s) -2.02 1.16 0.05; Mo(s) -0.68 -3.85 -0.96; Mo(s) 3.63 -1.45 -0.96"}, "run_times": ["a search for a fragment's poses with the learned potential PET-MAD (118 atoms): 1,616 s on 16 vCPUs (Intel Xeon).", "relaxations with a learned potential, and not DFT (118 atoms): 37 s on one shared H100.", "rev-vdW-DF2 relaxation of a slab, 4 runs (90 to 118 atoms): 49 to 1,232 s each on 16 vCPUs (AMD EPYC, Intel Xeon).", "rev-vdW-DF2 single point on a slab, with a search for lower electronic states, 4 runs (90 to 118 atoms): 79 to 1,610 s each on 16 vCPUs (AMD EPYC, Intel Xeon).", "r²SCAN+rVV10 single point on a slab, with a search for lower electronic states, 2 runs (90 to 118 atoms): 182 to 374 s each on 16 vCPUs (AMD EPYC).", "optB88-vdW single point on a slab, with a search for lower electronic states, 2 runs (90 to 118 atoms): 64 to 248 s each on 16 vCPUs (AMD EPYC, Intel Xeon).", "RPBE single point on a slab, with a search for lower electronic states, 2 runs (90 to 118 atoms): 86 to 90 s each on 16 vCPUs (AMD EPYC).", "rev-vdW-DF2 force constants of an adsorbate by finite differences in the DFT code, 5 runs (118 atoms): 842 to 2,339 s each on 16 vCPUs (AMD EPYC, Intel Xeon)."]}